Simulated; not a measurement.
{"formula": "FeInAlF6", "space_group": "C2", "property": "band gap", "method": {"name": "HSE06, without phonons or spin–orbit coupling", "program": "dft", "known_error": "In our tests on 44 magnetic insulators of 3d metals, HSE06 missed the measured gap, mostly an edge of absorption, by 0.7 eV on average, and was usually too wide."}, "notes": ["The least direct gap is taken within one spin.", "HSE06's band edges were sought on its k-mesh, at points where the ground state's bands lie at or near their edges, and where its own levels pointed to a narrower gap. So a place that symmetry doesn't fix is usually taken from those bands, and is only rough.", "Excitations within a partly filled d shell can absorb light far below this gap.", "HSE06 with spin–orbit coupling isn't set up here for magnets.", "Spin–orbit coupling, which is left out, may change this gap.", "Coordinates of k are in the reciprocal axes of the conventional cell.", "The remaining notes are on the crystal's structure and ground state.", "The crystal's structure is within 0.1 Å of space group P312.", "r²SCAN+U can choose the wrong magnetic order, or give one to a crystal that really has none.", "With a U, an order of the d orbitals can distort a crystal far more than it really does."], "caution": "The crystal's structure or ground state is in some doubt; see the notes after the results.", "values": {"band_gap_eV": 3.97, "gap_type": "indirect, but nearly direct", "valence_top_at": "near k = (0.33, 1, 0.33)", "conduction_bottom_at": "zone-boundary point k = (0, 1, 0)", "least_direct_gap_eV": 3.98, "least_direct_gap_at": "zone-boundary point k = (0, 1, 0)", "band_gap_with_spin_orbit_eV": null, "sizes_of_the_largest_moments_within_atomic_spheres_μB": {"Fe": 3.51}}, "structure": {"cell": {"a": 5.262, "b": 9.136, "c": 5.896, "beta": 90.12}, "sites": [["Fe", "2a", 0, 0, 0], ["In", "2b", 0, 0.6645, 0.5], ["Al", "2a", 0, 0.3332, 0], ["F", "4c", 0.1213, 0.1843, 0.8263], ["F", "4c", 0.1562, 0.4676, 0.8233], ["F", "4c", 0.212, 0.8442, 0.8296]], "relaxed_in": "r²SCAN+U (U = 2.5 eV on Fe)", "starting_structure": "a calculated one from the Alexandria database"}, "ground_state": {"method": "r²SCAN+U", "program": "dft", "energy_above_hull_meV_per_atom": 55, "band_gap_eV": 3.27, "magnetic_order": "ferromagnetic", "kind_of_order_is_decided_in_this_method": false}, "notes_on_the_results": {"notes": ["Both edges belong to the minority spin.", "The remaining notes are on the crystal's structure and ground state.", "The crystal's relaxation began in space group P312 with 9 atoms in the primitive cell, and didn't keep that symmetry.", "The magnetic order is undecided, since the lowest states are too close to rank with confidence.", "The gap depends on the order: in r²SCAN+U and on the same k-points, another state, with opposed spins and no net moment, has a gap that is 0.06 eV wider."]}, "run_times": {"this_property": ["HSE06 single point with band energies (9 atoms, 36 k-points, bands at 4 k-points, spin-polarised): 28 s on 16 vCPUs (AMD EPYC)."]}}